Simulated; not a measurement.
{"formula": "AgSn3Se6", "space_group": "R3", "property": "relaxed structure and formation energy", "method": {"name": "r²SCAN+rVV10", "program": "dft"}, "notes": ["A learned potential took the relaxation's first steps, and DFT finished it. No distortion of lower symmetry was looked for, except any that an order of spins or orbitals brings, so the crystal may be unstable against one.", "The values with spin–orbit coupling rest on a further run, with no atom moved. All the others leave it out.", "The hull is built from a list of measured and predicted phases of these elements, in the same method. Most of those were relaxed by a learned potential and then loosely by DFT, which in a few left the potential's cell as it was.", "In our tests the cohesive energies of 22 transition metals missed by 0.4 eV per atom on average, and a compound carries its elements' errors in proportion.", "The states at the Fermi level are averaged over about 0.1 eV.", "A label such as Sn1 counts that element's sites, in the structure's order.", "The formation energy is relative to fcc Ag, grey Sn and trigonal Se.", "Our list of phases has no other structure of this formula, so none was compared."], "structure": {"cell": {"a": 6.88, "c": 18.885}, "sites": [["Ag", "3a", 0, 0, 0], ["Sn", "3a", 0, 0, 0.2208], ["Sn", "3a", 0, 0, 0.4195], ["Sn", "3a", 0, 0, 0.7436], ["Se", "9b", 0.0113, 0.3744, 0.9973], ["Se", "9b", 0.0416, 0.6974, 0.5016]], "relaxed_in": "r²SCAN+rVV10", "before_relaxation": {"source": "a calculated one from the Alexandria database", "space_group": "R3", "cell": {"a": 6.975, "c": 19.291}, "sites": [["Ag", "3a", 0, 0, 0], ["Sn", "3a", 0, 0, 0.2197], ["Sn", "3a", 0, 0, 0.4189], ["Sn", "3a", 0, 0, 0.7426], ["Se", "9b", 0.0131, 0.3746, 0.9972], ["Se", "9b", 0.044, 0.6992, 0.5007]]}}, "values": {"formation_energy_eV_per_atom": -0.314, "energy_above_hull_meV_per_atom": 94, "cohesive_energy_eV_per_atom": 3.29, "band_gap_eV": 0.0, "states_at_fermi_level_per_eV_per_atom": 0.56, "unenhanced_sommerfeld_coefficient_mJ_per_K2_per_mol_of_atoms": 1.31, "density_g_per_cm3": 6.04, "volume_Å3_per_atom": 25.8, "magnetic_order": "none", "formation_energy_with_spin_orbit_eV_per_atom": -0.31, "band_gap_with_spin_orbit_eV": 0.0, "states_at_fermi_level_with_spin_orbit_per_eV_per_atom": 0.54, "dimensions_of_bonding": 3, "is_polar": true, "nearest_neighbours_Å": {"Ag–Se": 2.54, "Sn–Se": 2.7}, "neighbours": {"Ag": "3 Se at 2.54 Å [AgSe₃ trigonal plane]", "Sn1": "6 Se (3 at 2.73 and 3 at 2.97 Å) [SnSe₆ octahedron, angles 77 to 108°]", "Sn2": "6 Se (3 at 2.70 and 3 at 2.72 Å) [SnSe₆ octahedron, angles 86 to 98°]", "Sn3": "6 Se (3 at 2.70 and 3 at 2.73 Å) [SnSe₆ octahedron, angles 84 to 98°]", "Se1": "1 Ag at 2.54 Å and 3 Sn (2 at 2.70 and 1 at 2.97 Å)", "Se2": "3 Sn (1 at 2.72 and 2 at 2.73 Å)"}, "shortest_distances_of_other_pairs_Å": {"Sn–Sn": 3.75}, "lowest_mixture_of_other_formulas": [{"formula": "SnSe2", "space_group": "P-3m1", "share_of_atoms": 0.6, "formation_energy_eV_per_atom": -0.443, "structure_is_from": "the Materials Project"}, {"formula": "AgSnSe2", "space_group": "R-3m", "share_of_atoms": 0.4, "formation_energy_eV_per_atom": -0.357, "structure_is_from": "the Materials Project"}], "energy_above_that_mixture_meV_per_atom": 94}, "notes_on_the_results": {"notes": ["Through its 3 Se, Ag shares corners with 9 Sn. Through its 6 Se, Sn1 shares a face with 1 Sn, and corners with 3 Ag and 9 Sn (Sn–Se–Sn 120 to 141°). Through its 6 Se, Sn2 shares a face with 1 Sn, edges with 3 Sn, and corners with 3 Ag and 3 Sn (Sn–Se–Sn 120°). Through its 6 Se, Sn3 shares edges with 3 Sn, and corners with 3 Ag and 6 Sn (Sn–Se–Sn 124 to 141°).", "No lower state came from starting with parallel spins."], "on_the_method": {"known_error": "On compounds with a large volume per atom in our tests, it missed measured formation enthalpies by 0.06 eV per atom and volumes by 1.7% on average. Its competing phases and elements may have used any of our builds. Put on one zero, their energies agreed within 0.13 meV per atom in nine of ten, but about one magnetic run in fifty ended in another state."}}, "run_times": {"relaxation_and_ground_state": ["The learned potential PET-MAD, first guess at the structure, which DFT may not use (10 atoms): 22 s on 4 vCPUs (AMD EPYC).", "r²SCAN+rVV10 single point, 2 runs (10 atoms): 24 s (5×5×5 k-mesh, light settings) and 42 s (50 k-points, spin-polarised) on 4 vCPUs (Intel Xeon).", "r²SCAN+rVV10 single point, 3 runs (10 atoms): from 7 s to 9 s (both of those: 5×5×5 k-mesh, spin-polarised, light settings) on 16 vCPUs (AMD EPYC), summing to 24 s.", "r²SCAN+rVV10 relaxation (10 atoms, 196 k-points, 7 steps): 47 s on 16 vCPUs (Intel Xeon).", "r²SCAN+rVV10 single point with band energies (10 atoms, 6×6×6 k-mesh, bands at 138 k-points): 22 s on 16 vCPUs (Intel Xeon).", "r²SCAN+rVV10 single point with density of states (10 atoms, 98 k-points, 784-point k-mesh for the density of states): 23 s on 16 vCPUs (Intel Xeon).", "r²SCAN+rVV10+SOC single point with density of states (10 atoms, 98 k-points, 784-point k-mesh for the density of states): 1.9 min on 16 vCPUs (Intel Xeon).", "Together these used 67 vCPU-minutes."]}}